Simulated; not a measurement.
{"formula": "Ca4NiO6", "space_group": "R-3c", "property": "point defect", "of": {"defect": "O vacancy"}, "method": {"name": "HSE06 supercell at one k-point, with the atoms held where r²SCAN left them after a search in PBEsol, and corrected for its size, with a higher spin's energy counted from its closed shell's by a second code", "program": "VASP 6.6.1, with our DFT code for the band gap and the permittivities, our DFT code for the energy of a higher spin against its closed shell, and pydefect 0.10.1 for the correction", "known_error": "Seven anion vacancies' levels were 0.5 eV from measured ones on average. None of those checks against measurement had a state whose energy was counted from its closed shell's by a second code, as one is here."}, "notes": ["Charges from +2 to 0 were calculated, in a supercell of 88 atoms whose images lie 11.1 Å apart. There, at one mean-value k-point, away from Γ, VASP relaxed six defect structures with PBEsol, and then, with r²SCAN, the best at each charge that the defect held. A relaxation stops, often at its first step in the second functional, once it is predicted to gain under 4 meV more in the first or 8 meV in the second, and that gain is counted. One that runs out of steps may have up to 50 meV left. The size correction (after Kumagai and Oba) uses a static permittivity of 15.2 to 16.2 by axis.", "In such a compound of Ni, HSE06's gap may be too wide as well as too narrow, and the levels' depths err with it.", "The remaining notes are on the crystal's structure and ground state.", "The gap in r²SCAN is typically 20 to 30% too narrow, by our tests."], "caution": "Some of these results are doubtful; see the notes after them.", "structure": {"cell": {"a": 9.093, "c": 11.075}, "sites": [["Ca", "6a", 0, 0, 0.25], ["Ca", "18e", 0.3714, 0, 0.25], ["Ni", "6b", 0, 0, 0], ["O", "36f", 0.0296, 0.1846, 0.4006]], "relaxed_in": "r²SCAN", "starting_structure": "a guess, made by putting other elements into another crystal's structure, and relaxing or resizing it with learned potentials"}, "values": {"host_band_gap_eV": 3.04, "stable_charges": [2, 1, 0], "further_charges_may_be_stable": true, "transition_levels": [{"charges": "+2/+1", "above_valence_band_eV": 0.41, "below_conduction_band_eV": 2.63}, {"charges": "+1/0", "above_valence_band_eV": 1.28, "below_conduction_band_eV": 1.76}]}, "ground_state": {"method": "r²SCAN", "program": "our DFT code", "energy_above_hull_meV_per_atom": 0, "magnetic_order": "none"}, "notes_on_the_results": {"notes": ["VASP then ran HSE06 on three of the defect's structures and on the perfect cell, with the atoms held. Those are the states that were stable in r²SCAN or might become so, and the hybrid hasn't tested any other charge. The valence-band top is the perfect cell's highest level, moved by r²SCAN's step from its k-point to the true top, and the gap of 3.0 eV is HSE06's by our DFT code.", "As the Fermi level rises through the gap, the defect's charge goes from +2 to +1, then 0. (+2/+1) lies 0.41 eV above the valence-band top and 2.63 eV below the conduction-band bottom. (+1/0) lies 1.28 eV above the valence-band top and 1.76 eV below the conduction-band bottom. No negative state was found to be stable in the gap.", "At a charge of +2, its nearest Ni (at first 1.91 Å away) moves about 0.1 Å outwards, and its nearest Ca (at first 2.28 Å away) moves about 0.05 Å outwards. At a charge of +1, with one unpaired electron and 75% of the atoms' spin on one Ni, its nearest Ni (at first 1.91 Å away) moves about 0.05 Å outwards, and its nearest Ca (at first 2.28 Å away) moves about 0.05 Å outwards. At a charge of 0, with two unpaired electrons and 74% of the atoms' spin on two Ni, one O atom nearby moves 1.2 Å, to lie between two empty sites, and then has 5 Ca at 2.20 to 2.67 Å.", "Where a closed shell's last filled and first empty orbitals lay close in energy and were at least partly localised, our DFT code relaxed it in r²SCAN both without spin and as a triplet. For the charge of 0, where they lay 0.58 eV apart, the triplet was then relaxed in VASP too, and there it lies 0.41 eV lower than the closed shell, and so takes its place. Our DFT code then ran HSE06 on both spins, each held at its own structure in r²SCAN. The higher spin's energy is VASP's for the closed shell plus our DFT code's difference, and its atoms' spins are our DFT code's, by Hirshfeld's partition. In HSE06 the triplet at 0 is 0.90 eV lower than the closed shell, and takes its place. No state with opposed spins and no net moment was sought.", "No run was made at a negative charge, since the search stops where PBEsol shows no level of the defect's own for more electrons, so such a state isn't ruled out.", "Each charge's spin was chosen at a k-point that splits degenerate levels, and in PBEsol unless another came close there or a triplet was run as above, so a higher one may be the true one. Only the nearest neighbours are listed, so longer bonds may be left out. The host's Ni may turn high-spin beside a defect, which wasn't sought, so lower states may have been missed."]}, "run_times": {"this_property": ["Our DFT code, r²SCAN single point (22 atoms, 32 k-points): 10 s on 4 vCPUs (Intel Xeon).", "Our DFT code, HSE06 single point (22 atoms, 32 k-points): 48 s on 16 vCPUs (Intel Xeon).", "Our DFT code, r²SCAN single point with band energies (22 atoms, 108 k-points, bands at 4 k-points): 24 s on 4 vCPUs (Intel Xeon).", "Our DFT code, r²SCAN DFPT Γ-point phonons, permittivity and Born charges with their ground state (22 atoms, 54 k-points, further k-points of its own for the field's response): 97 s on 16 vCPUs (Intel Xeon).", "pydefect, finite-size charge corrections, 8 runs: 2 to 4 s each on 4 vCPUs, summing to 20 s.", "Our DFT code, r²SCAN relaxation of a supercell's atoms, to compare its spins, 2 runs (87 atoms, 1 k-point): 87 s (2 steps) and 20 min (spin-polarised, 13 steps) on 4 vCPUs (Intel Xeon).", "Our DFT code, HSE06 single point of a supercell, to compare its spins, 2 runs (87 atoms, 1 k-point): 3.4 min and 5.7 min (spin-polarised) on 4 vCPUs (Intel Xeon).", "Its runs, timed or not, include those on the perfect crystal, and the semilocal search for the defect's structures."]}}